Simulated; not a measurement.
{"formula": "Li6Hf2ZrN6", "space_group": "P-31m", "property": "band gap", "method": {"name": "HSE06, without phonons or spin–orbit coupling, but for the values that name the coupling", "program": "dft", "known_error": "In our tests on 150 semiconductors to which it gave 1 to 4 eV, HSE06 missed the measured gap by 0.3 eV on average, and was up to about 1 eV too narrow in ionic ones."}, "notes": ["HSE06's band edges were sought on its k-mesh, at points where the ground state's bands lie at or near their edges, and where its own levels pointed to a narrower gap. So a place that symmetry doesn't fix is usually taken from those bands, and is only rough.", "The change that spin–orbit coupling makes to the gap is from HSE06 made self-consistent with it.", "Coordinates of k are in the reciprocal axes of the conventional cell."], "structure": {"cell": {"a": 5.639, "c": 5.424}, "sites": [["Li", "6k", 0.3335, 0, 0.3838], ["Hf", "2c", "1/3", "2/3", 0], ["Zr", "1a", 0, 0, 0], ["N", "6k", 0.3354, 0, 0.7779]], "relaxed_in": "r²SCAN", "starting_structure": "a calculated one, made by putting other elements into a structure from the Materials Project or the Crystallography Open Database and relaxing it with the learned potential PET-OMat"}, "values": {"band_gap_eV": 2.86, "gap_type": "indirect", "valence_top_at": "Γ", "conduction_bottom_at": "L", "least_direct_gap_eV": 3.52, "least_direct_gap_at": "near k = (0.46, 0, 0)", "band_gap_with_spin_orbit_eV": 2.83, "least_direct_gap_with_spin_orbit_eV": 3.53}, "ground_state": {"method": "r²SCAN", "program": "dft", "energy_above_hull_meV_per_atom": 1, "band_gap_eV": 2.2, "band_gap_with_spin_orbit_eV": 2.17, "magnetic_order": "none"}, "run_times": {"this_property": ["HSE06 single point with band energies, 2 runs (15 atoms): 10 s (3×3×3 k-mesh, bands at 2 k-points) and 20 s (80 k-points, bands at 3 k-points) on 16 vCPUs (AMD EPYC).", "HSE06+SOC single point with band energies (15 atoms, 3×3×3 k-mesh, bands at 2 k-points): 61 s on 16 vCPUs (AMD EPYC).", "Together these used 24 vCPU-minutes."]}}